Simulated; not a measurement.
{"formula": "YbSe", "space_group": "Fm-3m", "property": "relaxed structure and ground state", "method": {"name": "PBE+D3", "program": "dft", "in_general": "The crystal is relaxed with density functional theory in a plane-wave PAW code, using PBE+D3, with spin. That is PBE, a GGA functional, with the D3(BJ) correction for dispersion forces. DFT starts from a learned potential's guess (PET-MAD or PET-OMat) where that lies near the starting structure, and from the starting structure too where the guess goes far. A few collinear magnetic orders are tried wherever a moment survives, and the relaxation keeps the starting symmetry unless such an order lowers it. All this is at 0 K, for perfectly ordered crystals, without zero-point energy, spin–orbit coupling or a Hubbard U."}, "caution": "Some of these results are doubtful; see the notes after them.", "structure": {"cell": {"a": 5.755}, "sites": [["Yb", "4a", 0, 0, 0], ["Se", "4b", 0.5, 0.5, 0.5]], "relaxed_in": "PBE+D3", "starting_structure": "a measured one from the Crystallography Open Database", "before_relaxation": {"space_group": "Fm-3m", "cell": {"a": 5.867}, "sites": [["Yb", "4a", 0, 0, 0], ["Se", "4b", 0.5, 0.5, 0.5]]}}, "values": {"volume_Å3_per_atom": 23.83, "density_g_per_cm3": 8.78, "formation_energy_eV_per_atom": -2.01, "band_gap_eV": 0.0, "magnetic_order": "none"}, "measured": ["Measured at an unlisted temperature: a = 5.867 Å (Wyckoff, Crystal Structures, volume 1, 1963; COD 9008774). The relaxed volume is 5.6% smaller."], "notes_on_the_results": {"notes": ["Relaxed YbSe: space group Fm-3m, 2 atoms in the primitive cell, 23.83 Å³ per atom, 8.78 g/cm³", "Neighbours: Yb has 6 Se at 2.88 Å [YbSe₆ octahedron]. Se has 6 Yb at 2.88 Å.", "Formation energy: −2.010 eV per atom, from fcc Yb (space group Fm-3m) and trigonal Se (space group P3_121).", "Magnetism: no moments. No lower state came from starting with parallel spins.", "Band gap (PBE+D3): none, as the valence and conduction bands overlap, by at least 0.17 eV. The density of states at the Fermi level, averaged over about 0.1 eV, is 0.50 per eV per atom. But PBE puts ytterbium's filled 4f states too high, which often closes a gap. The electrons here nearly fill whole bands, so the real crystal may well be a semiconductor."], "on_the_method": {"caveats": ["The density of states at the Fermi level, averaged over about 0.1 eV, is 0.50 per eV per atom. But PBE puts ytterbium's filled 4f states too high, which often closes a gap."]}}, "run_times": {"this_calculation": ["PBE+D3 single point, 4 runs (2 atoms): from 1 s (11×11×11 k-mesh, light settings) to 4 s (11×11×11 k-mesh, spin-polarised, light settings) on 4 vCPUs (AMD EPYC), summing to 9 s.", "PBE+D3 relaxation, 2 runs (2 atoms): 5 s (16×16×16 k-mesh, 2 steps) and 10 s (12×12×12 k-mesh, 5 steps) on 4 vCPUs (AMD EPYC).", "PBE+D3 single point with band energies (2 atoms, 1,024 k-points, bands at 145 k-points): 2 s on 4 vCPUs (AMD EPYC).", "s-dftd3, D3 dispersion energies at several volumes (2 atoms): 1 s on 4 vCPUs (Intel Xeon).", "Together these used 1.8 vCPU-minutes."]}}